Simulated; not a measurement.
{"material": "amorphous Zn₇₄Si₁₄In₁₂ oxide", "nominal_atomic_percent": {"In": 5.45, "O": 54.55, "Si": 6.36, "Zn": 33.64}, "how_its_cells_were_made": "The learned potential PET-MAD-S 1.6 cooled 6 melts of about 99 atoms (starting temperature 2500 to 2700 K) at 54 to 60 K/ps, with its pressure corrected to DFT's, to 45% of their starting temperature, and then to 300 K in a few ps. VASP, in r²SCAN+rVV10 without spin, then relaxed each glass's atoms and volume at 0 K. Springs kept the hot anions from pairing. So fast a quench leaves more disorder than a real glass has, and the composition may really crystallise or unmix.", "cells": 6, "density": {"method": "The volume that VASP's r²SCAN+rVV10 gave after the learned potential's quench.", "known_error": "It was 4% from the measured density (root mean square) in 45 oxide glasses and dense films.", "g_per_cm3": 5.23}, "thermal_conductivity": {"method": "Calculated by the harmonic theory of Allen and Feldman, in r²SCAN+rVV10 without spin, by our plane-wave PAW DFT code. That relaxed each cell's atoms again at its volume, to 0.003 eV/Å, and found its force constants by perturbation theory, at 500 eV and Γ. They were interpolated to 4×4×4 wavevectors, with the long-ranged forces of the Born charges. A mode's diffusivity sums its couplings to the others by the heat flux, and we gave that sum's delta function a Gaussian's standard deviation of 0.96 to 1.1 meV, which is four spacings of the lower half of the modes. The modes have Bose–Einstein statistics, and the structure is frozen at every temperature. Anharmonicity, the long free paths of sound waves, any electrons' heat and a film's interfaces are left out.", "known_error": "It usually reads low, and it failed its check on films. For about 55 bulk oxide glasses at room temperature, it gave a median 0.8 of the measured value, and 0.65 to 1.1 for eight in ten. About a quarter of those were measured as diffusivities, which we multiplied by our own heat capacities. For 19 oxide and nitride films the median was 0.8 too, but that range was 0.5 to 1.6, and it predicted the changes between one laboratory's films no better than assuming none. In–Zn and In–Ga–Zn oxides read 0.45 to 0.75, and no oxide of Hf or Zr could be checked. Other temperatures are nearly unchecked, and the cold values can be much lower still, as Si₃N₄'s was at 100 K.", "numerical_tests": "In tests on three to fourteen oxide cells each, other k-points, a higher cutoff or HSE06 moved the value at 300 K by under 2%. Twice the atoms moved Al₂O₃'s by 2%, and SiO₂'s by −1 ± 8%. VASP's force constants, with our own sum, agreed within 3% in two cells.", "at_300_k_w_per_m_k": 0.713, "its_standard_error_over_the_cells": 0.01, "by_cell_at_300_k_w_per_m_k": {"1": 0.705, "2": 0.72, "3": 0.689, "4": 0.776, "5": 0.688, "6": 0.698}, "thermal_diffusivity_at_300_k_mm2_per_s": 0.276, "by_temperature_w_per_m_k": {"100 K": 0.439, "150 K": 0.555, "200 K": 0.629, "250 K": 0.679, "300 K": 0.713, "400 K": 0.755, "500 K": 0.778, "600 K": 0.791}}, "minimum_thermal_conductivity": {"method": "Cahill and Pohl's formula, for comparison, with the speeds of sound from Voigt's averages of VASP's r²SCAN+rVV10 elastic constants. For those a learned potential proposed how the ions follow a strain.", "known_error": "For about 75 oxides and nitrides, the value at 300 K was a median 1.0 times the measured one, and 0.7 to 1.6 for eight in ten. Such cells' Young's moduli average about a fifth under the measured ones, so the speeds are probably a tenth low.", "longitudinal_and_transverse_speeds_km_per_s": [5.25, 2.63], "at_300_k_w_per_m_k": 0.97, "at_high_temperature_w_per_m_k": 1.1}, "thermodynamics": {"method": "Our harmonic sums over the same r²SCAN+rVV10 modes of our DFT code, at constant volume.", "known_error": "They weren't checked against measurements. They leave out anharmonicity, expansion, the glass transition and the configurational entropy.", "heat_capacity_j_per_g_k": {"100 K": 0.231, "150 K": 0.326, "200 K": 0.399, "250 K": 0.453, "300 K": 0.493, "400 K": 0.545, "500 K": 0.575, "600 K": 0.594}, "vibrational_entropy_at_300_k_j_per_k_and_mole_of_atoms": 21.8, "zero_point_energy_mev_per_atom": 66.3}, "vibrations": {"method": "Our sums over the same harmonic r²SCAN+rVV10 modes and Allen–Feldman diffusivities of our DFT code, with the cells pooled. A participation ratio is 1 where all atoms share a mode's energy equally.", "known_error": "They weren't checked against measurements. In four cells of various glasses, VASP's wavenumbers agreed within about 5 cm⁻¹ (root mean square). So small a cell describes the lowest band poorly, and overstates a localised mode's participation ratio.", "columns": ["per cent of the modes", "their mean diffusivity in mm²/s", "per cent of the conductivity at 300 K", "their mean participation ratio at Γ", "per cent of the infrared intensity at Γ, by the Born charges of every cell"], "by_wavenumber_per_cm": {"0 to 100": [12.3, 0.482, 27.8, 0.28, 1.3], "100 to 200": [22.5, 0.356, 36.4, 0.36, 4.8], "200 to 300": [14.7, 0.234, 14.5, 0.37, 10.1], "300 to 400": [11.2, 0.148, 6.2, 0.23, 15.7], "400 to 500": [12.4, 0.184, 7.4, 0.24, 22.6], "500 to 600": [12.3, 0.169, 5.8, 0.21, 13.0], "600 to 700": [6.0, 0.082, 1.1, 0.09, 5.0], "700 to 800": [0.6, 0.013, 0.0, 0.03, 0.7], "800 to 900": [3.3, 0.041, 0.2, 0.06, 9.3], "900 to 1000": [3.9, 0.108, 0.5, 0.08, 14.6], "1000 to 1100": [0.7, 0.066, 0.0, 0.04, 2.8]}}, "dielectric_response": {"method": "Perturbation theory in r²SCAN+rVV10 by our DFT code, on a shifted 2×2×2 mesh, with the ions' part from the harmonic modes at Γ. One soft mode can dominate that part in a cell, so these are medians over every cell.", "known_error": "These weren't themselves checked against measurements. In 356 oxide cells both constants were a median 2% above those of a method in VASP, whose static constant erred by about 25% against measured oxides. That one was 1.6 to 1.8 times too high for five of nine films with much La or Zr, and only 0.4 to 0.6 of the four highest measured constants, those of Nb₂O₅, SrTa₂O₆, LaLuO₃ and a bismuth borate.", "electronic_dielectric_constant": 3.81, "static_dielectric_constant": 11.4, "mean_born_charges_e": {"In": 3.12, "O": -1.97, "Si": 3.21, "Zn": 2.09}}, "run_times": ["r²SCAN+rVV10 relaxation, perturbation theory with a field and Allen–Feldman sums in our DFT code, 6 runs (97 to 101 atoms): 424 to 617 s each on 16 vCPUs (AMD EPYC)."]}